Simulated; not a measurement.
{"formula": "Na3SbS4", "space_group": "I-43m", "property": "Seebeck coefficient against doping and temperature", "of": {"carriers": "holes"}, "method": {"name": "Boltzmann equation at a constant relaxation time, on r²SCAN's bands with spin–orbit coupling", "program": "The DFT code and BoltzTraP2 26.3.1", "known_error": "In our only tests with gaps over 1 eV in r²SCAN, on three oxides and TiCoSb, whose gaps reach 2.2 eV, it fell short of all 14 measured coefficients, typically by a third."}, "notes": ["BoltzTraP2 interpolated the bands from 39 k-points that symmetry leaves distinct, and misses further points near the edges by about 1 meV.", "Each mass is that of one parabolic band with as many holes and the same conductivity or Seebeck coefficient.", "While one sign of carrier conducts, the coefficient depends on how the relaxation time changes with energy, and not on its length. The second set of values has scattering in proportion to the density of states, which in doped crystals missed measurements by more, nearly always falling short, and sometimes had the wrong sign.", "Doping only moves the Fermi level in the static crystal's bands, which is crude at 10²¹ per cm³. Phonon drag and polarons are left out, and whether the crystal can be so doped or so heated isn't calculated.", "The remaining notes are on the crystal's structure and ground state.", "The gap in r²SCAN is typically 20 to 30% too narrow, by our tests."], "caution": "Some of these results are doubtful; see the notes after them.", "structure": {"cell": {"a": 7.177}, "sites": [["Na", "6b", 0, 0.5, 0.5], ["Sb", "2a", 0, 0, 0], ["S", "8c", 0.1887, 0.1887, 0.1887]], "relaxed_in": "r²SCAN", "starting_structure": "a calculated one from the Materials Project"}, "values": {"net_doping_per_cm3": [1e+18, 1e+19, 1e+20, 1e+21], "seebeck_coefficient_microvolt_per_K": {"300 K": [620, 423, 235, 86], "600 K": [722, 524, 328, 149], "900 K": [776, 578, 380, 192]}, "seebeck_coefficient_with_scattering_by_density_of_states_microvolt_per_K": {"300 K": [545, 349, 170, 53], "600 K": [655, 457, 264, 99], "900 K": [711, 513, 317, 134]}, "conductivity_over_relaxation_time_1e18_per_ohm_m_s": {"300 K": [0.018, 0.18, 1.8, 17], "600 K": [0.017, 0.17, 1.7, 16], "900 K": [0.015, 0.15, 1.5, 14]}, "fermi_level_below_the_valence_band_top_eV": {"300 K": [-0.12, -0.06, 0.01, 0.13], "600 K": [-0.3, -0.18, -0.05, 0.1], "900 K": [-0.5, -0.32, -0.14, 0.06]}, "conductivity_mass_in_electron_masses": {"300 K": [1.6, 1.6, 1.6, 1.7], "600 K": [1.7, 1.7, 1.7, 1.8], "900 K": [1.9, 1.9, 1.9, 2.0]}, "seebeck_mass_in_electron_masses": {"300 K": [2.7, 2.7, 2.8, 3.0], "600 K": [2.9, 2.9, 3.0, 3.0], "900 K": [3.0, 3.0, 3.0, 3.0]}, "highest_power_factor_over_relaxation_time_1e10_W_per_m_K2_s": {"300 K": 13, "600 K": 35, "900 K": 52}, "doping_at_that_power_factor_per_cm3": {"300 K": 5e+20, "600 K": 1e+21, "900 K": 1e+21}, "seebeck_coefficient_at_that_power_factor_microvolt_per_K": {"300 K": 120, "600 K": 149, "900 K": 192}, "gap_of_these_bands_eV": 2.42}, "ground_state": {"method": "r²SCAN", "program": "dft", "energy_above_hull_meV_per_atom": 5, "magnetic_order": "none"}, "notes_on_the_results": {"notes": ["The bands have a gap of 2.42 eV, against a gap of 2.43 eV without spin–orbit coupling.", "Within 0.3 eV of their top, the valence bands have maxima at H (one valley, shared by 2 bands) and at H (one valley, 0.04 eV lower). Valleys with a barrier of under 15 meV between them count as one.", "The highest power factor is sought among the dopings of 10¹⁷ to 10²¹ per cm³ that give the coefficient the carriers' own sign, and leave the Fermi level within 0.5 eV of the gap. At 600 and 900 K it is still rising at one of those limits.", "The remaining notes are on the crystal's structure and ground state.", "The crystal lies 5 meV per atom above another structure of this formula, a measured one (COD 4518779) in space group P-42_1c."]}, "run_times": {"this_property": ["r²SCAN+SOC single point with band energies, 2 runs (8 atoms, 4×4×4 k-mesh): 15 s (bands at 10 k-points) and 19 s (bands at 16 k-points) on 4 vCPUs (Intel Xeon).", "r²SCAN+SOC single point with band energies (8 atoms, 4×4×4 k-mesh, bands at 45 k-points): 11 s on 16 vCPUs (Intel Xeon).", "BoltzTraP2, band interpolation and Boltzmann transport (8 atoms, 12 bands, 39 irreducible k-points): 6 s on 4 vCPUs (AMD EPYC).", "BoltzTraP2, band interpolation and search for valleys (8 atoms, 12 bands, 39 irreducible k-points): 2 s on 4 vCPUs (AMD EPYC).", "Together these used 5.7 vCPU-minutes."]}}